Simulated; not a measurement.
{"formula": "W2Ir3B5", "space_group": "Imm2", "property": "Mössbauer parameters", "of": {"nucleus": "193Ir"}, "method": {"name": "r²SCAN", "program": "dft", "known_error": "These runs use's own PAW data, which differ from the ground state's."}, "notes": ["Spin–orbit coupling is left out, which can move the gradients at and beside W and Ir. In our tests it moved some heavy elements' by next to nothing, and Bi's in Bi₂Se₃ by over half."], "values": {"sites": {"Ir1": {"isomer_shift_mm_per_s": 0.23, "quadrupole_splitting_mm_per_s": -2.25, "Vzz_1e21_V_per_m2": -14.5, "asymmetry": 0.16, "Vzz_axis": "along b"}, "Ir2": {"isomer_shift_mm_per_s": -0.06, "quadrupole_splitting_mm_per_s": 1.81, "Vzz_1e21_V_per_m2": 11.5, "asymmetry": 0.39, "Vzz_axis": "along a"}}, "mean_isomer_shift_mm_per_s": 0.04}, "structure": {"cell": {"a": 2.881, "b": 15.703, "c": 4.701}, "sites": [["W", "4d", 0, 0.3485, 0], ["Ir", "2a", 0, 0, 0.4978], ["Ir", "4d", 0, 0.0947, 0], ["B", "2b", 0, 0.5, 0.6553], ["B", "4d", 0, 0.2208, 0.8002], ["B", "4d", 0, 0.2215, 0.2001]], "relaxed_in": "r²SCAN", "starting_structure": "a calculated one from the Materials Project"}, "ground_state": {"method": "r²SCAN", "program": "dft", "energy_above_hull_meV_per_atom": 0, "magnetic_order": "none"}, "notes_on_the_results": {"notes": ["The parameters are for atoms at rest. Velocities are for the γ ray of 73 keV. The splitting has the sign of eQVzz, for the ground level's tabulated quadrupole moment Q of +751 mb (Stone, IAEA, INDC(NDS)-0833, 2021). A site's number counts its element's sites in the structure's order.", "By Löwdin's projections in the DFT code, Ir1's d orbitals hold 7.84 electrons, and dxy + dx²−y² − (dxz + dyz)/2 − dz² is −0.12, with z along the axis of Vzz; Ir2's d orbitals hold 7.76 electrons, and dxy + dx²−y² − (dxz + dyz)/2 − dz² is −0.04, with z along the axis of Vzz. These counts move charge from anions to cations, so they compare only between sites with like neighbours, and to about 0.03 electron. A positive imbalance makes Vzz more positive, but uneven p orbitals, which aren't counted, often outweigh it.", "The isomer shift is against Ir metal, from the density at the nucleus by a straight line that is fitted to the measured shifts of 7 sites. So few sites make the known error itself unsure, and five of them are complex ions, which we calculated in salts of our own choice."]}, "run_times": {"this_property": ["r²SCAN single point with electric field gradients (10 atoms, 3,840 k-points): 1.7 min on 4 vCPUs (Intel Xeon).", "r²SCAN single point with electric field gradients on a coarser k-mesh as a check (10 atoms, 1,875 k-points): 63 s on 4 vCPUs (Intel Xeon).", "r²SCAN single point (10 atoms, 972 k-points): 39 s on 4 vCPUs (AMD EPYC).", "Together these used 13 vCPU-minutes."]}}